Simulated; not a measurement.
{"material": "amorphous Hf₄₅Y₂₈Al₂₇ oxide", "nominal_atomic_percent": {"Al": 9.91, "Hf": 16.51, "O": 63.3, "Y": 10.28}, "how_its_cells_were_made": "The learned potential PET-MAD-S 1.6 cooled 6 melts of about 99 atoms (starting temperature 4300 to 4500 K) at 94 to 99 K/ps, with its pressure corrected to DFT's, to 45% of their starting temperature, and then to 300 K in a few ps. VASP, in r²SCAN+rVV10 without spin, then relaxed each glass's atoms and volume at 0 K. Springs kept the hot anions from pairing. So fast a quench leaves more disorder than a real glass has, and the composition may really crystallise or unmix.", "cell": "Number 1 of 6. One cell's values scatter about the glass's.", "atoms_in_the_cell": {"Al": 10, "Hf": 16, "O": 62, "Y": 10}, "structure": {"method": "A learned potential's quench, last relaxed in r²SCAN+rVV10 by our DFT code.", "cubic_cell_side_angstrom": 10.753, "positions_angstrom": {"Al": [[1.14, 4.85, 8.82], [6.73, 5.52, 3.55], [7.89, 5.05, 1.0], [5.9, 10.56, 2.96], [0.27, 9.02, 0.41], [5.12, 1.23, 5.79], [5.87, 9.81, 7.93], [0.77, 0.78, 10.28], [7.95, 2.59, 2.58], [2.93, 2.52, 5.38]], "Hf": [[8.14, 0.66, 5.63], [3.49, 4.2, 2.77], [5.5, 1.83, 0.49], [8.35, 8.13, 3.14], [3.76, 9.79, 10.71], [10.18, 6.35, 6.1], [8.45, 2.77, 10.0], [2.79, 6.59, 10.54], [7.69, 3.8, 6.47], [3.91, 8.97, 5.8], [3.96, 7.42, 3.06], [6.4, 6.69, 6.26], [0.18, 1.72, 7.27], [0.14, 9.46, 5.0], [0.35, 3.7, 1.06], [5.81, 4.84, 9.39]], "O": [[6.9, 3.61, 0.36], [2.73, 5.96, 2.04], [7.93, 8.49, 9.84], [8.18, 6.53, 7.16], [1.43, 0.51, 8.58], [2.7, 5.61, 8.64], [10.74, 8.21, 6.63], [4.76, 6.14, 10.48], [1.04, 5.47, 5.35], [2.82, 7.77, 6.89], [10.45, 4.93, 2.56], [10.54, 8.7, 9.43], [9.18, 4.71, 5.41], [8.88, 1.91, 3.93], [5.66, 8.38, 6.93], [3.36, 4.11, 4.75], [5.11, 5.68, 2.86], [9.38, 4.59, 10.75], [5.44, 9.38, 9.59], [4.44, 7.01, 5.08], [1.28, 5.01, 10.58], [4.64, 10.62, 6.91], [3.94, 2.39, 6.8], [5.38, 5.46, 7.52], [4.2, 8.2, 1.21], [4.6, 0.13, 1.67], [2.16, 8.23, 3.56], [6.65, 2.14, 6.12], [9.9, 1.64, 9.12], [9.9, 8.63, 1.85], [7.6, 3.84, 8.49], [10.13, 10.67, 0.26], [6.5, 4.83, 5.2], [4.51, 9.35, 3.78], [1.77, 10.24, 0.51], [10.04, 7.55, 4.31], [10.66, 5.78, 8.04], [1.24, 3.3, 8.05], [4.78, 3.24, 9.76], [2.07, 9.97, 5.61], [1.38, 2.3, 10.75], [6.99, 9.31, 2.22], [9.34, 2.39, 1.34], [7.31, 5.98, 10.25], [7.29, 1.16, 10.13], [1.65, 3.26, 2.64], [6.33, 0.23, 4.67], [0.53, 10.71, 3.38], [1.22, 2.24, 5.57], [3.83, 1.32, 4.46], [7.64, 4.28, 2.69], [9.17, 2.36, 6.55], [10.14, 0.01, 6.41], [7.69, 6.6, 1.92], [4.51, 2.94, 1.78], [8.84, 9.89, 4.29], [7.45, 10.48, 7.4], [2.84, 8.36, 9.57], [7.15, 7.11, 4.39], [1.16, 7.53, 0.67], [4.13, 0.86, 10.03], [6.85, 1.29, 2.17]], "Y": [[9.12, 6.78, 9.27], [2.69, 10.66, 3.17], [0.68, 6.86, 2.65], [10.73, 3.62, 4.33], [3.16, 5.69, 6.44], [9.43, 0.23, 2.32], [6.34, 7.82, 0.33], [3.11, 2.29, 8.82], [8.73, 10.31, 9.21], [1.44, 9.04, 7.99]]}}, "density": {"method": "The volume that VASP's r²SCAN+rVV10 gave after the learned potential's quench.", "known_error": "It was 4% from the measured density (root mean square) in 45 oxide glasses and dense films.", "g_per_cm3": 6.69}, "thermal_conductivity": {"method": "Calculated by the harmonic theory of Allen and Feldman, in r²SCAN+rVV10 without spin, by our plane-wave PAW DFT code. That relaxed the cell's atoms again at its volume, to 0.003 eV/Å, and found its force constants by perturbation theory, at 500 eV and Γ. They were interpolated to 4×4×4 wavevectors, with the long-ranged forces of the Born charges. A mode's diffusivity sums its couplings to the others by the heat flux, and we gave that sum's delta function a Gaussian's standard deviation of 1.2 meV, which is four spacings of the lower half of the modes. The modes have Bose–Einstein statistics, and the structure is frozen at every temperature. Anharmonicity, the long free paths of sound waves, any electrons' heat and a film's interfaces are left out.", "known_error": "It usually reads low, and it failed its check on films. For about 55 bulk oxide glasses at room temperature, it gave a median 0.8 of the measured value, and 0.65 to 1.1 for eight in ten. About a quarter of those were measured as diffusivities, which we multiplied by our own heat capacities. For 19 oxide and nitride films the median was 0.8 too, but that range was 0.5 to 1.6, and it predicted the changes between one laboratory's films no better than assuming none. In–Zn and In–Ga–Zn oxides read 0.45 to 0.75, and no oxide of Hf or Zr could be checked. Other temperatures are nearly unchecked, and the cold values can be much lower still, as Si₃N₄'s was at 100 K.", "at_300_k_w_per_m_k": 0.874, "along_x_y_and_z_at_300_k_w_per_m_k": [0.88, 0.904, 0.838], "by_temperature_w_per_m_k": {"100 K": 0.429, "150 K": 0.596, "200 K": 0.72, "250 K": 0.81, "300 K": 0.874, "400 K": 0.955, "500 K": 1.0, "600 K": 1.03}}, "dielectric_response": {"method": "Perturbation theory in r²SCAN+rVV10 by our DFT code, on a shifted 2×2×2 mesh, with the ions' part from the harmonic modes at Γ. One soft mode can dominate that part in a cell.", "known_error": "These weren't themselves checked against measurements. In 356 oxide cells both constants were a median 2% above those of a method in VASP, whose static constant erred by about 25% against measured oxides. That one was 1.6 to 1.8 times too high for five of nine films with much La or Zr, and only 0.4 to 0.6 of the four highest measured constants, those of Nb₂O₅, SrTa₂O₆, LaLuO₃ and a bismuth borate.", "electronic_dielectric_constant": 3.79, "static_dielectric_constant": 17.2, "mean_born_charges_e": {"Al": 2.93, "Hf": 4.8, "O": -2.32, "Y": 3.79}}, "run_times": ["r²SCAN+rVV10 relaxation, perturbation theory with a field and Allen–Feldman sums in our DFT code (98 atoms): 683 s on 16 vCPUs (AMD EPYC)."]}